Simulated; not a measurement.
{"formula": "NiRh3Ir", "space_group": "P-1", "property": "magnetic ground state among collinear orders", "method": {"name": "r²SCAN", "program": "dft", "known_error": "On metals of V to Ni other than oxides and halides in our tests, it told rightly whether a magnet has a net moment or is an antiferromagnet in 82 of 96, made strong magnets' net moments 14% too large on average, and gave moments to 13 of 22 that have no magnetic order. Its competing phases and elements may have used any of our builds. Put on one zero, their energies agreed within 0.13 meV per atom in nine of ten, but about one magnetic run in fifty ended in another state."}, "notes": ["The moments are spins alone, and a site's is that within a sphere whose radius is about 0.4 of its atom's shortest bond.", "A label such as Rh1 counts that element's sites, in the structure's order.", "The values with spin–orbit coupling rest on a further run, with no atom moved and the spins started along c. All the others leave it out.", "Moments that are too large can reverse the polarisation's sign, as they do in iron.", "In our tests r²SCAN made most magnetic metals' net moments too large, a few by over half. A weak moment can be several times too large, and even a large one may not be real."], "caution": "Some of these results are doubtful; see the notes after them.", "structure": {"cell": {"a": 4.609, "b": 4.628, "c": 6.995, "alpha": 109.01, "beta": 102.63, "gamma": 99.76}, "sites": [["Ni", "2i", 0.1469, 0.295, 0.0483], ["Rh", "2i", 0.2486, 0.5014, 0.7565], ["Rh", "2i", 0.3473, 0.6963, 0.4477], ["Rh", "2i", 0.4433, 0.8973, 0.1464], ["Ir", "2i", 0.0482, 0.0957, 0.3453]], "relaxed_in": "r²SCAN", "starting_structure": "a calculated one from the Alexandria database"}, "values": {"magnetic_order": "ferromagnetic", "kind_of_order_is_decided_in_this_method": false, "net_moment_μB_per_formula_unit": 1.5, "magnetisation_T": 0.26, "site_moments_μB": {"Ni": 0.78, "Rh1": 0.25, "Rh2": 0.18, "Rh3": 0.29, "Ir": 0.08}, "spin_polarisation_at_fermi_level_percent": -8, "with_spin_orbit": {"sizes_of_spin_moments_μB": {"Ni": 0.77, "Rh": {"from": 0.19, "to": 0.29}}, "net_spin_moment_μB_per_formula_unit": 1.5}, "without_it_on_the_same_k_points": {"sizes_of_spin_moments_μB": {"Ni": 0.79, "Rh": {"from": 0.19, "to": 0.29}}, "net_spin_moment_μB_per_formula_unit": 1.54}, "list_of_orders": [{"order": "parallel spins", "energy_meV_per_magnetic_atom": 0}, {"order": "spins opposed in none of the Ni–Ni pairs at 2.62 Å, none at 2.68 Å, none at 3.79 Å, 1/5 of the Rh3–Rh3 pairs at 4.62 Å and 1/3 of the Ni–Ni pairs at 5.95 Å", "energy_meV_per_magnetic_atom": 3.8}, {"order": "spins opposed in all of the Ni–Ni pairs at 2.62 Å, none at 2.68 Å, none at 3.79 Å and all at 5.95 Å (0.1 μB on Rh)", "energy_meV_per_magnetic_atom": 17.3}]}, "ground_state": {"method": "r²SCAN", "program": "dft", "energy_above_hull_meV_per_atom": 33}, "notes_on_the_results": {"notes": ["By their coarse meshes of k-points, the list's energies can be several meV off.", "The polarisation is averaged over about 0.1 eV, and is negative since it favours the minority spin.", "The magnetic order is undecided, since the lowest states are too close to rank with confidence. One of them has opposed spins and no net moment, and the values are for another.", "This is the lowest state found from 33 collinear starts. The list's distances and energies, per Ni, are from rougher runs with fewer k-points, on the structure relaxed from parallel spins. With the two compared states relaxed and with the full k-points, the best other state lies 1.9 meV per Ni higher. The list leaves out further states, from +17.7 up."]}}